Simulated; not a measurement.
{"subject": "a clean grain boundary", "material": "Rh (fcc)", "boundary": "Σ59 (553)[1-10] symmetric tilt boundary", "method": "Plane-wave PAW DFT in our DFT code, at 0 K, without vibrations or spin–orbit coupling. The cell is a periodic bicrystal of 50 atoms, with two equivalent boundaries about 13 Å apart. r²SCAN relaxed its atoms (to 0.01 eV/Å, from a shaken start in place of the program's test for saddles) and its third vector, with the other two held at r²SCAN's bulk lattice. The boundary's energy is the bicrystal's excess over the perfect crystal, on the same k-points in the plane. The work of separation is the energy to part one boundary into two faces in the same repeat, so it has no plastic work and no larger reconstruction. The faces are as the cut leaves them, and may keep part of the boundary. r²SCAN relaxed the faces on a coarser mesh, and their energy is on the bicrystal's. The values in PBEsol and RPBE are single points on r²SCAN's structures, scaled evenly to each method's own bulk volume. The bicrystal's mesh has 128 k-points, a Gaussian smearing of 0.15 eV is extrapolated to none, and the smooth cutoff's middle is 450 eV in r²SCAN, 450 eV in PBEsol and 450 eV in RPBE. The search for lower electronic states was on for these energies.", "search": "Potentials only proposed the structures. 1,647 trials, many with annealing, varied the grains' slide and the boundary's number of atoms, in repeats of up to 2 coincidence cells. Most ran on the learned potential NEP89, and the learned potential PET-MAD ranked the best. The first two searches, which were independent, ended on the same energy. r²SCAN relaxed 3 candidates, and this is the lowest that ended soundly, or the simplest within 0.003 J/m² plus 0.7% of it. The cut is the weakest that the potential found among 33 flat and wavy ones.", "lab_check": "This sort missed its lab check, of clean boundaries in metals. The median of three of our higher-energy boundaries stood for a polycrystal. The energies were measured hot, and ours are at 0 K. Works of separation are unchecked.", "our_tests": "These are of samples from all our crystals. Of 62 boundaries searched again, about three times as long and from other seeds, 4 fell by 3 to 5% in energy and no other by over 1%. In 30, grains 1.7 times as thick changed the energy by 1.3% on average (at most 6.5%), and the excess volume by 0.03 Å (10% of its mean). Relaxing 13 again, with no symmetry and the program's own tolerances and test for saddles, left 12 within 0.5%, while one grain of the other transformed. On six, VASP's r²SCAN was within 3% of our DFT code's in the work of separation, and in the energy within 4%, or 0.003 J/m² for a twin of 0.02.", "geometry": {"relation": "The upper grain is the lower one turned by 180° about the boundary's normal.", "disorientation_deg": 46.0, "lower_grain's_directions": {"x": "[1-10]", "y": "[3 3 -10]"}, "r²SCAN_lattice_constants_A": [3.801, 3.801, 3.801], "in_series": ["symmetric tilt about [1-10], at 134.0° (the tilt angle, which is 0° on (001))"]}, "boundary_energy_J_m2": {"r²SCAN": 1.298, "PBEsol": 1.434, "RPBE": 1.167}, "work_of_separation_J_m2": {"r²SCAN": 3.68, "PBEsol": 3.97, "RPBE": 2.86}, "agreement": "The methods agree on the sign of the boundary's energy, and span 21% of r²SCAN's value. The methods agree on the sign of the work of separation, and span 30% of r²SCAN's value.", "r²SCAN_form": {"about": "A bond joins atoms within 3.24 Å. An atom is disturbed if its nearest shells, of twelve or more atoms, lie, as a root mean square, over a tenth of the shortest bond from their places in either grain. A hole's radius is the distance from its middle to the nearest nucleus. Counts are for one boundary.", "excess_volume_A3_per_A2": 0.27, "repeat_in_coincidence_cells": 1, "repeat's_area_A2": 27.7, "the_boundary's_plane_is": "no mirror or glide plane", "disturbed_atoms_per_nm2": 36.1, "net_bonds_missing_per_nm2": 18.0, "bonds_cut_in_separation_per_nm2": 36.1, "shortest_distances_A": {"bicrystal": {"Rh–Rh": 2.47}, "bulk": {"Rh–Rh": 2.69}}, "roomiest_hole's_radius_A": {"bicrystal": 2.16, "bulk": 1.9}}, "r²SCAN_sites": {"about": "The 11 most disturbed of the boundary's unlike sites, and then the bulk's.", "columns": ["element", "height_over_the_boundary_A", "in_each_repeat", "bonds", "shortest_bond_A", "mean_bond_A", "voronoi_volume_A3", "bader_charge_e"], "rows": [["Rh", 0.67, 1, 10, 2.5, 2.6, 13.5, -0.01], ["Rh", -1.65, 1, 11, 2.65, 2.73, 15.3, 0.0], ["Rh", -1.46, 1, 12, 2.55, 2.68, 13.6, -0.03], ["Rh", 1.79, 1, 12, 2.66, 2.74, 14.8, -0.02], ["Rh", -0.41, 1, 10, 2.47, 2.63, 14.3, -0.01], ["Rh", 1.4, 1, 10, 2.47, 2.67, 15.0, 0.0], ["Rh", -0.84, 1, 11, 2.5, 2.71, 14.8, 0.02], ["Rh", 0.74, 1, 12, 2.63, 2.75, 14.8, 0.0], ["Rh", 2.49, 1, 11, 2.59, 2.66, 14.1, -0.01], ["Rh", -2.31, 1, 11, 2.64, 2.67, 14.4, -0.01], ["Rh", 2.94, 1, 12, 2.52, 2.7, 13.9, 0.0], ["Rh", "bulk", null, 12, 2.69, 2.69, 13.7, 0.0]]}, "r²SCAN_other_forms": [{"repeat_in_coincidence_cells": 1, "boundary_energy_J_m2": 1.425, "excess_volume_A3_per_A2": 0.3}, {"repeat_in_coincidence_cells": 1, "boundary_energy_J_m2": 1.482, "excess_volume_A3_per_A2": 0.29}], "r²SCAN_structure": {"about": "The relaxed bicrystal, in Cartesian Å. One boundary lies at z = 12.64, and the other at about 0.", "cell": [[2.687, 0.0, 0.0], [1.344, 10.321, 0.0], [0.0, 0.0, 25.283]], "atoms": ["Rh 2.02 5.77 0.67", "Rh 3.36 8.07 0.74", "Rh 2.02 10.23 1.40", "Rh 2.02 2.33 1.79", "Rh 0.67 4.51 2.49", "Rh 2.02 6.85 2.94", "Rh 3.36 9.10 3.39", "Rh 0.67 1.06 3.83", "Rh 2.02 3.28 4.41", "Rh 3.36 5.59 4.90", "Rh 2.02 7.88 5.39", "Rh 3.36 10.15 5.85", "Rh 0.67 2.07 6.36", "Rh 2.02 4.33 6.87", "Rh 3.36 6.64 7.33", "Rh 2.02 8.92 7.85", "Rh 2.02 0.86 8.35", "Rh 0.67 3.09 8.86", "Rh 2.02 5.43 9.28", "Rh 3.36 7.69 9.81", "Rh 2.02 9.98 10.33", "Rh 2.02 1.85 10.99", "Rh 0.67 4.18 11.18", "Rh 2.02 6.55 11.80", "Rh 3.36 8.74 12.23", "Rh 2.02 4.55 13.31", "Rh 0.67 2.26 13.38", "Rh 2.02 0.09 14.05", "Rh 2.02 7.99 14.43", "Rh 3.36 5.81 15.14", "Rh 2.02 3.47 15.58", "Rh 0.67 1.22 16.03", "Rh 3.36 9.27 16.47", "Rh 2.02 7.04 17.05", "Rh 0.67 4.73 17.55", "Rh 2.02 2.44 18.03", "Rh 0.67 0.17 18.49", "Rh 3.36 8.25 19.00", "Rh 2.02 5.99 19.51", "Rh 0.67 3.68 19.97", "Rh 2.02 1.40 20.49", "Rh 2.02 9.46 21.00", "Rh 3.36 7.23 21.50", "Rh 2.02 4.89 21.92", "Rh 0.67 2.63 22.45", "Rh 2.02 0.34 22.97", "Rh 2.02 8.47 23.63", "Rh 3.36 6.15 23.82", "Rh 2.02 3.78 24.44", "Rh 0.67 1.58 24.88"]}, "notes_on_the_results": {"doubts": ["In r²SCAN the cleaved cell is spin-polarised."]}, "run_times": ["search for the boundary's low forms, on the learned potential NEP89 (in LAMMPS) and the learned potential PET-MAD, 2 runs: 292 to 380 s each on 16 vCPUs (AMD EPYC, Intel Xeon).", "r²SCAN relaxation of the bulk, in our DFT code (1 atoms): 15 s on 16 vCPUs (AMD EPYC).", "r²SCAN relaxation of one form of the boundary, with single points of it and of the perfect crystal, in our DFT code, 3 runs (46 to 50 atoms): 137 to 155 s each on 16 vCPUs (AMD EPYC).", "r²SCAN single points of the bicrystal and the perfect crystal, in our DFT code, 3 runs (46 to 50 atoms): 715 to 855 s each on 16 vCPUs (AMD EPYC).", "search for the weakest cut, on the learned potential PET-MAD (50 atoms): 36 s on 16 vCPUs (AMD EPYC).", "r²SCAN relaxation and single point of the cleaved cell, in our DFT code (50 atoms): 2,367 s on 16 vCPUs (AMD EPYC).", "PBEsol relaxation of the bulk, in our DFT code (1 atoms): 12 s on 16 vCPUs (AMD EPYC).", "PBEsol single points of the bicrystal and the perfect crystal, in our DFT code (50 atoms): 227 s on 16 vCPUs (AMD EPYC).", "PBEsol single point of the cleaved cell, in our DFT code (50 atoms): 232 s on 16 vCPUs (AMD EPYC).", "RPBE relaxation of the bulk, in our DFT code (1 atoms): 13 s on 16 vCPUs (AMD EPYC).", "RPBE single points of the bicrystal and the perfect crystal, in our DFT code (50 atoms): 217 s on 16 vCPUs (AMD EPYC).", "RPBE single point of the cleaved cell, in our DFT code (50 atoms): 280 s on 16 vCPUs (AMD EPYC)."]}